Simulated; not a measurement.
{"formula": "Cs2Ba3(P2O7)2", "space_group": "P2_12_12_1", "property": "relaxed structure and ground state", "method": {"name": "MS2", "program": "VASP 6.6.1", "in_general": "The crystal is relaxed with density functional theory in VASP, a plane-wave PAW code, using MS2, a meta-GGA functional, with spin. DFT starts from a learned potential's guess (PET-MAD or PET-OMat) where that lies near the starting structure, and from the starting structure too where the guess goes far. A few collinear magnetic orders are tried wherever a moment survives, and the relaxation keeps the starting symmetry unless such an order lowers it. All this is at 0 K, for perfectly ordered crystals, without zero-point energy, spin–orbit coupling, a Hubbard U or long-range dispersion forces. VASP gives the energies, forces and stresses, and our own optimiser moves the atoms and the cell, with the stress corrected for the finite cutoff. In our tests, runs on one structure settled in states up to 0.17 eV per atom apart, and volumes were up to 8% too small."}, "values": {"volume_Å3_per_atom": 17.78, "density_g_per_cm3": 4.16, "formation_energy_eV_per_atom": -2.713, "band_gap_eV": 5.32, "least_direct_gap_eV": 5.32, "magnetic_order": "none"}, "structure": {"cell": {"a": 8.972, "b": 9.702, "c": 18.792}, "sites": [["Cs", "4a", 0.084, 0.1965, 0.1254], ["Cs", "4a", 0.2284, 0.6678, 0.8269], ["Ba", "4a", 0.0648, 0.0366, 0.5069], ["Ba", "4a", 0.0853, 0.1507, 0.8857], ["Ba", "4a", 0.2514, 0.6684, 0.1634], ["P", "4a", 0.0191, 0.8735, 0.011], ["P", "4a", 0.1067, 0.9585, 0.7145], ["P", "4a", 0.1188, 0.9557, 0.2952], ["P", "4a", 0.2169, 0.5864, 0.4941], ["O", "4a", 0.0004, 0.4863, 0.724], ["O", "4a", 0.0328, 0.3063, 0.5578], ["O", "4a", 0.0386, 0.487, 0.2283], ["O", "4a", 0.0481, 0.7669, 0.0684], ["O", "4a", 0.0867, 0.8172, 0.682], ["O", "4a", 0.1132, 0.0744, 0.66], ["O", "4a", 0.1177, 0.711, 0.505], ["O", "4a", 0.1196, 0.4631, 0.4571], ["O", "4a", 0.1502, 0.9938, 0.3726], ["O", "4a", 0.1433, 0.9778, 0.0004], ["O", "4a", 0.1626, 0.3931, 0.938], ["O", "4a", 0.175, 0.8101, 0.2802], ["O", "4a", 0.2191, 0.4701, 0.063], ["O", "4a", 0.2249, 0.058, 0.2483]], "relaxed_in": "MS2", "starting_structure": "a measured one from the Crystallography Open Database", "before_relaxation": {"space_group": "P2_12_12_1", "cell": {"a": 9.017, "b": 9.606, "c": 18.689}, "sites": [["Cs", "4a", 0.0827, 0.1917, 0.1283], ["Cs", "4a", 0.2325, 0.6683, 0.8304], ["Ba", "4a", 0.0671, 0.0263, 0.5092], ["Ba", "4a", 0.0837, 0.147, 0.8845], ["Ba", "4a", 0.2485, 0.6662, 0.163], ["P", "4a", 0.0193, 0.8733, 0.0101], ["P", "4a", 0.1033, 0.9589, 0.7141], ["P", "4a", 0.1192, 0.9559, 0.2944], ["P", "4a", 0.2122, 0.5924, 0.4945], ["O", "4a", 0.0076, 0.4829, 0.7265], ["O", "4a", 0.0327, 0.3072, 0.5587], ["O", "4a", 0.0329, 0.4915, 0.2318], ["O", "4a", 0.0467, 0.7639, 0.0676], ["O", "4a", 0.0872, 0.817, 0.68], ["O", "4a", 0.1141, 0.0754, 0.6603], ["O", "4a", 0.1149, 0.7193, 0.5041], ["O", "4a", 0.1158, 0.4661, 0.4591], ["O", "4a", 0.1437, 0.9924, 0.3729], ["O", "4a", 0.1456, 0.9754, 0.0007], ["O", "4a", 0.1679, 0.3882, 0.9384], ["O", "4a", 0.1747, 0.8087, 0.2803], ["O", "4a", 0.225, 0.4612, 0.0643], ["O", "4a", 0.2344, 0.0559, 0.2519]]}}, "measured": ["The calculation began from the structure of COD 7037898 (Li et al., Dalton Transactions, 2016, doi:10.1039/c5dt05026j)."], "notes_on_the_results": {"notes": ["Relaxed Cs₂Ba₃(P₂O₇)₂: space group P2_12_12_1, 92 atoms in the primitive cell, 17.78 Å³ per atom, 4.16 g/cm³", "Neighbours: Cs1 has 11 O at 2.96 to 3.62 Å and 4 P at 3.44 to 3.70 Å [1 more O at 3.84 Å]. Cs2 has 10 O at 3.07 to 3.56 Å [1 more O at 3.83 Å]. Ba1 has 8 O at 2.63 to 3.19 Å. Ba2 has 7 O at 2.57 to 2.95 Å [3 more O at 3.62 to 3.70 Å]. Ba3 has 7 O at 2.68 to 2.92 Å [distorted BaO₇ pentagonal bipyramid]. P1, P2 and P4 have 4 O at 1.51 to 1.65 Å. P3 has 4 O (1 at 1.51, 2 at 1.53 and 1 at 1.63 Å) and 1 Cs at 3.44 Å. O1, O2, O4, O6, O10 and O11 have 1 P at 1.52 to 1.53 Å, 2 Ba at 2.63 to 2.93 Å and 1 Cs at 3.21 to 3.53 Å. O3 has 1 P at 1.51 Å, 1 Ba at 2.87 Å and 3 Cs (1 at 3.17, 1 at 3.44 and 1 at 3.59 Å). O5 has 1 P at 1.51 Å, 1 Ba at 2.57 Å and 2 Cs at 3.14 and 3.34 Å. O7 has 1 P at 1.52 Å, 2 Ba at 2.81 and 3.19 Å and 2 Cs at 3.05 and 3.62 Å. O8 and O14 have 2 P at 1.63 to 1.65 Å (130 to 133° apart) and 2 Cs at 2.96 to 3.30 Å. O9 has 1 P at 1.53 Å, 2 Ba at 2.67 and 2.77 Å and 2 Cs at 3.56 and 3.57 Å. O12 and O13 have 1 P at 1.52 to 1.53 Å, 2 Ba at 2.68 to 2.95 Å and 1 Cs at 3.12 to 3.15 Å. The shortest Ba–P distance is 3.32 Å.", "Formation energy: −2.713 eV per atom, from bcc Cs (space group Im-3m), bcc Ba (space group Im-3m), black P (space group Cmce; measured enthalpies usually start from red P or else from white P, which lies higher) and O₂ molecules.", "Magnetism: no moments survive from a start with parallel spins.", "Band gap (MS2): 5.32 eV, direct, at Γ. The valence bands are as high at the zone-boundary point k = (0, 0, 0.5), to within 0.01 eV. Here k is in the reciprocal axes of the conventional cell."]}, "run_times": {"this_calculation": ["The learned potential PET-MAD, first guess at the structure, which DFT may not use (92 atoms): 31 s on 4 vCPUs (AMD EPYC).", "VASP, MS2 single point, 2 runs (92 atoms): 56 min (18 k-points) and 58 min (4 k-points, spin-polarised, light settings) on 16 vCPUs (AMD EPYC).", "The learned potential PET-OMat, finite-difference Hessian to precondition DFT's relaxation (92 atoms): 41 s on 4 vCPUs (AMD EPYC).", "VASP, MS2 relaxation (92 atoms, 4 k-points, 5 steps): 2.8 h on 16 vCPUs (Intel Xeon).", "VASP, MS2 single point with band energies (92 atoms, 8 k-points, bands at 37 k-points): 3.1 h on 16 vCPUs (AMD EPYC).", "Together these used 124 vCPU-hours."]}}